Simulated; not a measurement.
{"formula": "Tl6TeO12", "space_group": "R-3", "property": "band gap under pressure", "method": {"name": "r²SCAN, from cells of slightly less and more volume with the shape and atoms relaxed, at 0 K", "program": "dft", "known_error": "In our tests of r²SCAN on nine mostly stiff crystals without moments, the gap's dE/d ln V was on average 1.0 eV from the measured one and its dE/dP 7 meV per GPa, though a soft crystal's error per GPa can be many times that."}, "notes": ["The slopes leave out spin–orbit coupling, which can change them."], "caution": "Some of these results are doubtful; see the notes after them.", "values": {"gap_slope_with_pressure_meV_per_GPa": null, "gap_slope_with_log_volume_eV": null, "least_direct_gap_slope_with_log_volume_eV": null, "hydrostatic_bulk_modulus_GPa": 136}, "structure": {"cell": {"a": 9.711, "c": 9.519}, "sites": [["Tl", "18f", 0.0445, 0.2581, 0.6509], ["Te", "3a", 0, 0, 0], ["O", "18f", 0.0226, 0.2244, 0.399], ["O", "18f", 0.0387, 0.1833, 0.8885]], "relaxed_in": "r²SCAN", "starting_structure": "a measured one from the Crystallography Open Database"}, "ground_state": {"method": "r²SCAN", "program": "dft", "energy_above_hull_meV_per_atom": 0, "band_gap_eV": 0.07, "band_gap_with_spin_orbit_eV": 0.08, "magnetic_order": "none"}, "notes_on_the_results": {"notes": ["With 1% less and more volume (steps of 0.01 in ln V), and the shape and atoms relaxed, the pressure changes by +1.41 and −1.32 GPa, which is a bulk modulus of 136 GPa. Each 1% of volume changes a by 0.29% and c by 0.43%.", "The r²SCAN gap changes by +12 meV when squeezed and by −7 meV when stretched. Those make no single slope. The squeezed side alone gives a dE/d ln V of −1.23 eV and the stretched side −0.67, and neither counts as a result.", "The least direct gap changes by +12 meV when squeezed and by −7 meV when stretched. Those make no single slope. The squeezed side alone gives a dE/d ln V of −1.23 eV and the stretched side −0.67, and neither counts as a result.", "The remaining notes are on the crystal's structure and ground state.", "In r²SCAN, a gap as narrow as this crystal's is often half the real one, or less."]}, "run_times": {"this_property": ["r²SCAN relaxation in a fixed cell, 5 runs (19 atoms, 325 k-points): from 19 s (2 steps) to 36 s (6 steps) on 16 vCPUs (AMD EPYC), summing to 2.1 min.", "r²SCAN single point with band energies, 3 runs (19 atoms, 160 k-points, bands at 172 k-points): 14 to 17 s each on 16 vCPUs (AMD EPYC), summing to 47 s.", "Together these used 47 vCPU-minutes."]}}